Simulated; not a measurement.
{"formula": "ReSbOF10", "space_group": "Cmmm", "property": "Mössbauer parameters", "of": {"nucleus": "121Sb"}, "method": {"name": "r²SCAN+rVV10", "program": "dft", "known_error": "In our tests its isomer shifts missed 16 measured ones by 0.5 mm/s on average, and its quadrupole couplings missed 83 measured ones of various elements, three of them Sb's, by 10% in the median."}, "notes": ["The parameters are for atoms at rest. Velocities are for the γ ray of 37.13 keV. The coupling is eQVzz, for the ground level's tabulated quadrupole moment Q of −543 mb (Stone, IAEA, INDC(NDS)-0833, 2021).", "The isomer shift is against InSb, from the density at the nucleus by a straight line that is fitted to the measured shifts of 16 sites. In our tests that line put InSb itself at +0.47 mm/s, and not at zero. How well it ranks similar crystals hasn't been tested.", "Spin–orbit coupling is left out, which can move the gradients at and beside Re and Sb. In our tests it moved some heavy elements' by next to nothing, and Bi's in Bi₂Se₃ by over half.", "The remaining notes are on the crystal's structure and ground state.", "In a crystal of molecules, the gap in r²SCAN+rVV10 was typically 35 to 45% narrower than by G₀W₀ in our tests."], "values": {"sites": {"Sb": {"isomer_shift_mm_per_s": 9.69, "quadrupole_coupling_mm_per_s": -5.52, "Vzz_1e21_V_per_m2": 12.6, "asymmetry": 0.02, "Vzz_axis": "along b (towards a neighbouring F)"}}}, "structure": {"cell": {"a": 10.438, "b": 11.473, "c": 6.472}, "sites": [["Re", "4g", 0.2005, 0, 0], ["Sb", "4j", 0, 0.3205, 0.5], ["O", "4g", 0.3587, 0, 0], ["F", "2a", 0, 0, 0], ["F", "2c", 0.5, 0, 0.5], ["F", "4j", 0, 0.1578, 0.5], ["F", "8o", 0.1734, 0, 0.2769], ["F", "8p", 0.171, 0.1557, 0], ["F", "16r", 0.1268, 0.3333, 0.2962]], "relaxed_in": "r²SCAN+rVV10", "starting_structure": "a measured one from the Crystallography Open Database"}, "ground_state": {"method": "r²SCAN+rVV10", "program": "dft", "energy_above_hull_meV_per_atom": 0, "magnetic_order": "none"}, "notes_on_the_results": {"notes": ["By Löwdin's projections, Sb's valence shell holds 0.87 s and 1.44 p electrons, of which the p orbital along the axis of Vzz holds 0.48 electrons, and the two across it 0.48 each on average. These counts move charge from anions to cations, so they compare only between sites with like neighbours, and to about 0.03 electron. In our tests an imbalance of under 0.2 electron followed the gradient poorly. In a few test crystals an s electron was worth about −19 mm/s of shift, and a p electron +1.", "The remaining notes are on the crystal's structure and ground state.", "Its volume ends 5% smaller than in the measured structure from which it began. The calculation leaves out thermal and zero-point expansion.", "The crystal's relaxation began in space group P2 with 26 atoms in the primitive cell, and ended within 0.03 Å of the higher symmetry of space group Cmmm."]}, "run_times": {"this_property": ["r²SCAN+rVV10 single point with electric field gradients (26 atoms, 96 k-points): 19 s on 16 vCPUs (AMD EPYC).", "r²SCAN+rVV10 single point (26 atoms, 96 k-points): 31 s on 16 vCPUs (AMD EPYC).", "Together these used 13 vCPU-minutes."]}}